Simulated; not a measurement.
{"formula": "MnCmGe2O7", "space_group": "Cmme", "property": "relaxed structure and formation energy", "method": {"name": "r²SCAN+U (U = 1.7 eV on Mn)", "program": "dft", "known_error": "On oxides and halides with a U in our tests, it missed measured formation enthalpies by 0.03 eV per atom and volumes by 1% on average."}, "notes": ["DFT took every step of the relaxation. No distortion of lower symmetry was looked for, except any that an order of spins or orbitals brings, so the crystal may be unstable against one.", "The values with spin–orbit coupling rest on a further run, with no atom moved and the spins started along c. All the others leave it out. With Pa to Cm we haven't tested the coupling's effect on the formation energy against measurement, and it can differ much between functionals and between programs.", "The hull is built from a list of measured and predicted phases of these elements, in the same method. Most of those were relaxed by a learned potential and then loosely by DFT, which in a few left the potential's cell as it was.", "The energies of the metals with a U, and of O₂, F₂ and Cl₂, each have a shift that is fitted to measured formation enthalpies.", "The density takes Cm's mass number as 247.", "A label such as O1 counts that element's sites, in the structure's order.", "Our list of phases has no other structure of this formula, so none was compared.", "Nearly all the compounds of Cm from which the hull is built are copies of like elements' compounds, so a missing competing phase is likelier than usual.", "Curium has no stable isotope, so this crystal is radioactive.", "Its gap is called direct or indirect in the zone of the magnetic cell, which is twice as large as the crystal's primitive cell and folds its bands.", "In our tests on oxides, the gap in r²SCAN with a U missed measured ones by 0.5 eV on average, and was about as often too wide as too narrow.", "With spin–orbit coupling a gap in r²SCAN+U is usually too narrow, so it needn't be nearer the real one than the gap without.", "r²SCAN+U can choose the wrong magnetic order, or give one to a crystal that really has none."], "caution": "Some of these results are doubtful; see the notes after them.", "structure": {"cell": {"a": 7.931, "b": 13.758, "c": 4.747}, "sites": [["Mn", "4e", 0.25, 0.25, 0], ["Cm", "4a", 0.25, 0, 0], ["Ge", "8m", 0, 0.1397, 0.4808], ["O", "4g", 0, 0.25, 0.6885], ["O", "8m", 0, 0.0496, 0.7354], ["O", "16o", 0.1713, 0.1478, 0.2427]], "relaxed_in": "r²SCAN+U (U = 1.7 eV on Mn)", "before_relaxation": {"source": "a guess, made by putting other elements into another crystal's structure, with its cell estimated from like compounds, by learned potentials and a fit to DFT's volumes", "space_group": "Cmme", "cell": {"a": 7.881, "b": 13.485, "c": 4.746}, "sites": [["Mn", "4e", 0.25, 0.25, 0], ["Cm", "4a", 0.25, 0, 0], ["Ge", "8m", 0, 0.1367, 0.4804], ["O", "4g", 0, 0.25, 0.6865], ["O", "8m", 0, 0.0459, 0.7398], ["O", "16o", 0.1726, 0.1462, 0.2415]]}}, "values": {"formation_energy_eV_per_atom": -2.375, "energy_above_hull_meV_per_atom": 3, "band_gap_eV": 1.55, "gap_is_direct": false, "least_direct_gap_eV": 1.7, "density_g_per_cm3": 7.17, "volume_Å3_per_atom": 11.77, "magnetic_order": "antiferromagnetic", "kind_of_order_is_decided_in_this_method": true, "net_moment_μB_per_formula_unit": 0.0, "formation_energy_with_spin_orbit_eV_per_atom": -2.367, "band_gap_with_spin_orbit_eV": 0.95, "dimensions_of_bonding": 3, "is_polar": false, "nearest_neighbours_Å": {"Ge–O": 1.73, "Mn–O": 1.92, "Cm–O": 2.42}, "neighbours": {"Mn": "6 O (4 at 1.92 and 2 at 2.47 Å)", "Cm": "8 O (4 at 2.42 and 4 at 2.44 Å) [CmO₈ square antiprism]", "Ge": "4 O (1 at 1.73, 2 at 1.77 and 1 at 1.81 Å) [GeO₄ tetrahedron, angles 100 to 119°]", "O1": "2 Ge at 1.81 Å (114° apart) and 2 Mn at 2.47 Å", "O2": "1 Ge at 1.73 Å and 2 Cm at 2.44 Å", "O3": "1 Ge at 1.77 Å, 1 Mn at 1.92 Å (Ge–O–Mn 133°) and 1 Cm at 2.42 Å"}, "shortest_distances_of_other_pairs_Å": {"Ge–Ge": 3.04, "Mn–Ge": 3.38, "Mn–Cm": 3.44, "Cm–Ge": 3.58, "Mn–Mn": 3.97, "Cm–Cm": 3.97}, "lowest_mixture_of_other_formulas": [{"formula": "MnCmGeO5", "space_group": "P-1", "share_of_atoms": 0.727, "formation_energy_eV_per_atom": -2.551, "structure_is_by_analogy": true}, {"formula": "GeO2", "space_group": "P4_2/mnm", "share_of_atoms": 0.273, "formation_energy_eV_per_atom": -1.917, "structure_is_from": "the Materials Project"}], "energy_above_that_mixture_meV_per_atom": 3}, "notes_on_the_results": {"notes": ["Through its 6 O, Mn shares edges with 2 Cm, and corners with 2 Mn (Mn–O–Mn 107°) and 8 Ge. Through its 8 O, Cm shares edges with 2 Mn and 2 Cm, and corners with 8 Ge. Through its 4 O, Ge shares corners with 4 Mn, 4 Cm and 1 Ge (Ge–O–Ge 114°).", "The formation energy is relative to Mn's fitted energy, antiferromagnetic distorted double hcp Cm, diamond Ge and O₂'s fitted energy.", "The relaxed crystal is itself among the listed phases, one built by analogy with a form of GdMnGe₂O₇.", "Occupations of the d shells' natural orbitals, out of 1 for each spin, with U = 1.7 eV on Mn: Mn, majority 1.00 × 2, 0.99, 0.98, 0.44 and minority 0.25, 0.10, 0.09, 0.08, 0.07.", "The electrons with a U may settle in several states, and this is the lowest that a search found in this cell.", "Its band edges weren't searched for again with spin–orbit coupling, so its gap with that may be too wide."]}, "run_times": {"relaxation_and_ground_state": ["r²SCAN+U single point, 14 runs (spin-polarised): from 35 s (22 atoms, 24 k-points, light settings) to 2.3 min (44 atoms, 12 k-points, light settings) on 4 vCPUs (Intel Xeon), summing to 18 min.", "r²SCAN+U single point, 8 runs (spin-polarised): from 20 s (44 atoms, 3×3×3 k-mesh, light settings) to 82 s (44 atoms, 72 k-points) on 16 vCPUs, summing to 4.7 min.", "r²SCAN+U search for the lowest filling of the orbitals, 2 runs (spin-polarised, light settings): 46 s (44 atoms, 6 k-points) and 61 s (22 atoms, 12 k-points) on 4 vCPUs (Intel Xeon).", "r²SCAN+U relaxation, 2 runs (spin-polarised): 1.8 min (22 atoms, 45 k-points, 8 steps) and 5.7 min (44 atoms, 72 k-points, 5 steps) on 16 vCPUs (Intel Xeon).", "r²SCAN+U single point with band energies, 4 runs (44 atoms, spin-polarised): from 60 s (12 k-points, bands at 12 k-points) to 3.2 min (72 k-points, bands at 45 k-points) on 16 vCPUs (Intel Xeon), summing to 8.3 min.", "r²SCAN+U+SOC single point with band energies (44 atoms, 12 k-points, bands at 12 k-points): 14 min on 16 vCPUs (Intel Xeon).", "Together these used 10 vCPU-hours."]}}